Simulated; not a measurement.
{"formula": "Co2Si", "space_group": "Pnma", "property": "core-level shift in X-ray photoemission", "of": {"line": "Si 2p", "reference": "silicon, in space group 227"}, "method": {"name": "r²SCAN without spin–orbit coupling, with a core electron lifted to the Fermi level on one atom in a supercell of 48 atoms, and the valence electrons relaxed (ΔSCF). Our own script subtracts the reference crystal's result", "program": "VASP 6.6.1, with our DFT code and pydefect 0.10.1 for a charged supercell's images", "known_error": "Our only tests on magnets were ten lines of Fe, Co, Ni, NiO, Co₃Sn₂S₂, CuBi₂O₄ and VN (to which r²SCAN gives moments), of which divalent Cu's lay 1.5 eV below the measured one, and the others from 0.7 below to 0.4 above, while in ionic oxides without moments most lines were about 1 eV too high."}, "notes": ["The reference is counted from its valence band's top, so the shift is higher than it would be from its Fermi level, by up to its gap. The reference's hole is corrected for its periodic images, and that is subtracted with it.", "A positive shift is a higher binding energy than the reference's. The initial-state part is from the level's depth in the ground state, and the screening part is positive where the hole is screened less well than in the reference. Satellites, vibrations and surfaces are left out.", "The level's depth is from the crystal's own cell, and the screening part from two runs of the supercell with the same settings, with the hole and without. There the hole's atom is a species of its own, and the others may have softer PAW files.", "The reference was calculated at its measured structure.", "The remaining notes are on the crystal's structure and ground state.", "r²SCAN puts the magnetic metals Cr, Fe and Co too low in energy beside many of their compounds, so one that has been made can seem unstable, most of all where that element is among its competing phases.", "r²SCAN can give a metal moments that are too large, or that the real one lacks, and can choose the wrong order."], "caution": "The crystal's structure or ground state is in some doubt; see the notes after the results.", "values": {"binding_energy_from_the_fermi_level_eV": 99.06, "binding_energy_shift_eV": 0.27, "initial_state_part_eV": 0.38, "screening_part_eV": -0.11, "counted_from": "the Fermi level", "reference_counted_from": "the valence band's top"}, "structure": {"cell": {"a": 4.853, "b": 3.705, "c": 6.966}, "sites": [["Co", "4c", 0.0353, 0.25, 0.2211], ["Co", "4c", 0.1727, 0.25, 0.5633], ["Si", "4c", 0.2009, 0.25, 0.8961]], "relaxed_in": "r²SCAN", "starting_structure": "a measured one from the Crystallography Open Database"}, "ground_state": {"method": "r²SCAN", "program": "our DFT code", "energy_above_hull_meV_per_atom": 4, "magnetic_order": "ferromagnetic"}, "notes_on_the_results": {"notes": ["The spins were started in the crystal's ferromagnetic order. The reference, silicon, is calculated with no moments allowed, so any shift includes what the moments themselves do.", "The remaining notes are on the crystal's structure and ground state.", "Learned potentials relaxed some other structures of this formula and put them higher, and DFT didn't calculate them, so one may still be lower."]}, "run_times": {"this_property": ["Our DFT code, r²SCAN DFPT permittivity and Born charges with their ground state (2 atoms, 9×9×9 k-mesh, 10×10×10 k-mesh for the field's response in a reduced basis): 9 s on 4 vCPUs (Intel Xeon).", "pydefect, image-charge correction: 2 s on 4 vCPUs (AMD EPYC).", "Its runs, timed or not, include those on its reference."]}}